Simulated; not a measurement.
{"formula": "Ti2Co2IrPtZn2", "space_group": "P-4m2", "property": "altermagnetism and spin splitting", "method": {"name": "r²SCAN", "program": "dft", "known_error": "Its classing of a given order agreed with a second analysis for all 137 antiferromagnets in our tests, so it is as sure as the calculated order and structure."}, "notes": ["The values leave out spin–orbit coupling.", "The remaining notes are on the crystal's structure and ground state.", "r²SCAN can give a metal moments that are too large, or that the real one lacks, and can choose the wrong order."], "structure": {"cell": {"a": 4.24, "c": 6.014}, "sites": [["Ti", "2g", 0, 0.5, 0.2441], ["Co", "1a", 0, 0, 0], ["Co", "1c", 0.5, 0.5, 0.5], ["Ir", "1b", 0.5, 0.5, 0], ["Pt", "1d", 0, 0, 0.5], ["Zn", "2g", 0, 0.5, 0.7505]], "relaxed_in": "r²SCAN", "starting_structure": "a calculated one from the Open Quantum Materials Database"}, "values": {"is_altermagnet": false, "largest_spin_moment_within_a_sphere_μB": 1.43}, "ground_state": {"method": "r²SCAN", "program": "dft", "energy_above_hull_meV_per_atom": 0, "magnetic_order": "antiferromagnetic"}, "notes_on_the_results": {"notes": ["In the calculated order, spins are opposed in all of the Co1–Co1 pairs at 4.24 Å and in all of the Co2–Co2 pairs at 4.24 Å. An element's sites are numbered as they come in the structure. The real crystal's pattern can be another.", "It isn't an altermagnet, since a translation takes one spin's atoms to the other's, which makes the two spins' bands the same at every k-point. None of the orders that were searched is one."]}}